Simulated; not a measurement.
{"formula": "La5Ir4Sn10", "space_group": "P4/mbm", "property": "Mössbauer parameters", "of": {"nucleus": "119Sn"}, "method": {"name": "r²SCAN", "program": "dft", "known_error": "In our tests its isomer shifts missed 27 measured ones by 0.12 mm/s on average, and its splittings were typically a quarter off, and too large for tin(II)."}, "notes": ["The parameters are for atoms at rest. Velocities are for the γ ray of 23.87 keV. The splitting has the sign of eQVzz, for the excited level's tabulated quadrupole moment Q of −132 mb (Stone, IAEA, INDC(NDS)-0833, 2021). A site's number counts its element's sites in the structure's order.", "The isomer shift is against CaSnO₃ or SnO₂, from the density at the nucleus by a straight line that is fitted to the measured shifts of 27 sites. How well it ranks similar crystals hasn't been tested.", "Spin–orbit coupling is left out, which can move the gradients at and beside Ir and Sn. In our tests it moved some heavy elements' by next to nothing, and Bi's in Bi₂Se₃ by over half.", "Where the asymmetry is near 1, the signs and Vzz's axis say little."], "structure": {"cell": {"a": 14.196, "c": 4.719}, "sites": [["La", "2a", 0, 0, 0], ["La", "4h", 0.1109, 0.6109, 0.5], ["La", "4h", 0.3229, 0.8229, 0.5], ["Ir", "8i", 0.0272, 0.2453, 0], ["Sn", "4g", 0.4295, 0.9295, 0], ["Sn", "8i", 0.1546, 0.8015, 0], ["Sn", "8j", 0.0018, 0.1636, 0.5]], "relaxed_in": "r²SCAN", "starting_structure": "a calculated one from the Materials Project"}, "values": {"sites": {"Sn1": {"isomer_shift_mm_per_s": 1.76, "quadrupole_splitting_mm_per_s": -0.87, "Vzz_1e21_V_per_m2": 9.36, "asymmetry": 0.86, "Vzz_axis": "at right angles to c (towards a neighbouring Sn)"}, "Sn2": {"isomer_shift_mm_per_s": 1.9, "quadrupole_splitting_mm_per_s": 1.46, "Vzz_1e21_V_per_m2": -17.4, "asymmetry": 0.28, "Vzz_axis": "at right angles to c"}, "Sn3": {"isomer_shift_mm_per_s": 1.96, "quadrupole_splitting_mm_per_s": -2.24, "Vzz_1e21_V_per_m2": 26.9, "asymmetry": 0.18, "Vzz_axis": "at right angles to c"}}, "mean_isomer_shift_mm_per_s": 1.9}, "ground_state": {"method": "r²SCAN", "program": "dft", "energy_above_hull_meV_per_atom": 12, "magnetic_order": "none"}, "notes_on_the_results": {"notes": ["By Löwdin's projections, Sn1's valence shell holds 1.34 s and 2.95 p electrons, of which the p orbital along the axis of Vzz holds 0.87 electrons, and the two across it 1.04 each on average; Sn2's valence shell holds 1.40 s and 2.75 p electrons, of which the p orbital along the axis of Vzz holds 1.02 electrons, and the two across it 0.86 each on average; Sn3's valence shell holds 1.40 s and 2.66 p electrons, of which the p orbital along the axis of Vzz holds 0.73 electrons, and the two across it 0.97 each on average. These counts move charge from anions to cations, so they compare only between sites with like neighbours, and to about 0.03 electron. In our tests such counts followed large changes of a gradient, but not always those of about 10%. In a few test crystals an s electron was worth about +3.6 mm/s of shift, and a p electron −0.4."]}, "run_times": {"this_property": ["r²SCAN single point with electric field gradients, 2 runs (38 atoms): 28 s (108 k-points) and 35 s (81 k-points) on 16 vCPUs (AMD EPYC).", "r²SCAN single point (38 atoms, 108 k-points): 69 s on 16 vCPUs (AMD EPYC).", "Together these used 35 vCPU-minutes."]}}